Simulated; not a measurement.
{"formula": "In2Ga2Sn", "space_group": "P4/mbm", "property": "plasma frequency and Fermi velocity", "method": {"name": "r²SCAN", "program": "The DFT code and BoltzTraP2 26.3.1", "known_error": "In our tests on 28 metals, its plasma frequencies missed the measured ones by 13% in the median and were mostly too high, most of all in the magnets Fe and FeSn, at 1.7 and 2.6 times the measured."}, "notes": ["BoltzTraP2 interpolated the bands from 3913 irreducible k-points. The sums over the Fermi surface are at 300 K, without spin–orbit coupling. The plasma frequency is Drude's, unscreened. All electrons are taken to have one mean free path λ, which isn't calculated. Correlations that make electrons heavier are left out.", "The remaining notes are on the crystal's structure and ground state.", "r²SCAN puts grey tin, the reference for Sn, about 0.1 eV per atom too far below white tin, the metal (against the real difference in Mehl et al., arXiv:2010.07168). So a metal's formation energy can be about 0.1 eV too high for each Sn atom, as our fit to measured intermetallics also finds, with a wide scatter. That changes its energy above the hull only where elemental Sn is a competing phase."], "values": {"plasma_frequency_eV": 7.63, "rms_fermi_velocity_1e5_m_per_s": 11.0, "resistivity_times_mean_free_path_1e-16_ohm_m2": 9.81, "lowest_plasma_frequency_eV": 6.93, "highest_plasma_frequency_eV": 7.95, "resistivity_times_mean_free_path_along_best_axis_1e-16_ohm_m2": 8.97, "resistivity_times_mean_free_path_along_worst_axis_1e-16_ohm_m2": 12.1}, "structure": {"cell": {"a": 7.465, "c": 4.253}, "sites": [["In", "4g", 0.183, 0.683, 0], ["Ga", "4h", 0.3771, 0.8771, 0.5], ["Sn", "2b", 0, 0, 0.5]], "relaxed_in": "r²SCAN", "starting_structure": "a calculated one from the Alexandria database"}, "ground_state": {"method": "r²SCAN", "program": "dft", "energy_above_hull_meV_per_atom": 109, "magnetic_order": "none"}, "notes_on_the_results": {"notes": ["The plasma frequency is 7.95 eV in the ab plane and 6.93 along c, with a root mean square of 7.63. On their own k-mesh, these sums have 0.43 states per eV and atom at the Fermi level.", "The resistivity times λ is 8.97 × 10⁻¹⁶ Ω m² in the ab plane and 12.1 along c, with a harmonic mean of 9.81."]}, "run_times": {"this_property": ["r²SCAN single point with band energies (10 atoms, 180 k-points, bands at 42 k-points): 20 s on 4 vCPUs (Intel Xeon).", "r²SCAN single point with band energies, 11 runs (10 atoms, 180 k-points): from 6 s (bands at 100 k-points) to 41 s (bands at 1,956 k-points) on 16 vCPUs, summing to 3.2 min.", "BoltzTraP2, band interpolation and Boltzmann transport, 5 runs (10 atoms, 9 bands): from 10 s (42 irreducible k-points) to 25 s (1,500 irreducible k-points) on 4 vCPUs (AMD EPYC), summing to 72 s.", "BoltzTraP2, band interpolation and Boltzmann transport (10 atoms, 9 bands, 3,913 irreducible k-points): 69 s on 32 vCPUs (AMD EPYC).", "Together these used 95 vCPU-minutes."]}}